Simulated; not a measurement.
{"material": "NaNbO₃/KNbO₃ on NaNbO₃(001)", "family": "junctions of perovskite oxides", "design": {"substrate": "NaNbO3", "face": "001", "first": "NaNbO3", "second": "KNbO3"}, "junction": "NaNbO₃/KNbO₃ on NaNbO₃(001)", "structure": "perovskite", "substrate": "NaNbO₃", "face": "(001)", "method": {"program": "dft", "version": "0.2.0 for most permittivities and relaxations of superlattices", "settings": "PAW at 520 eV. Each layer is relaxed in r²SCAN as a strained bulk crystal. Its band edges are those of a dielectric-dependent hybrid, which is PBE0 with its share of exact exchange set once to the inverse of the layer's electronic permittivity in r²SCAN. r²SCAN adds the shifts from a finer k-mesh and from spin–orbit coupling. The potentials at the atoms of an r²SCAN superlattice line up the two layers, whose middles are held while the interfaces relax, and the barriers are the mean of its two interfaces'."}, "check_against_measurements": {"summary": "The barrier for holes was compared with five measured junctions (Schafranek et al., 2011; Treske et al., 2015; Baniecki et al., 2017; Kim et al., 2019; Hoffmann et al., 2026), which are too few for a verdict. Two of the five are photoemission values that their authors think 0.3 and 0.4 eV too small, and two more junctions were left out since laboratories disagree. Its mean error was 0.58 eV in a value, more than the measured values' mean size of 0.34 eV, and 0.43 eV in a change between two junctions, which beats predicting no change (0.73 eV) only through one of the five. Two barriers calculated as 1.1 eV were measured as 0.16 and 0.30 eV, and one calculated as −0.54 eV as 0.15 eV. HSE06, which hadn't been chosen beforehand, did better on the same five, with 0.37 eV in a value and 0.16 eV in a change. The barrier for electrons did worse than predicting no change, with a mean error of 1.2 eV on six junctions, whose values were derived from valence offsets and gaps, or from tunnelling fits that their authors call underestimates (Kim et al., 2017 and 2019; Cho et al., 2021). Alloys and the gaps are unchecked.", "properties": {"barrier for holes": {"bar": "missed, with too few cases, an error in a change of 0.43 eV, against a bar of 0.35 and 0.73 for predicting no change, and an error in a value of 0.58 eV, against a bar of 0.17", "least_change_taken_as_resolved": "0.75 eV"}}, "failed": {"barrier for electrons": "an error in a change of 0.83 eV, against a bar of 0.13 and 0.27 for predicting no change"}}, "warnings": "An alloy is one small ordered cell, the interfaces are undoped, and the atoms don't vibrate. Whether a layer could be grown, or would relax its strain, separate or take another structure, is untested. Each bulk layer keeps a centre of inversion, so a ferroelectric is calculated unpolarised. The superlattice's free planes can polarise. In five junctions with a titanate, barring their moves in the plane changed the r²SCAN line-up by up to 0.05 eV. Relaxed in the DFT code's r²SCAN, eleven alloys' lattice constants lay from 0.1% below to 0.8% above the interpolated ones, so an alloy's strains can be out by that much. Two B cations in equal amounts are in rock-salt order, whose gap may be far from a random alloy's. The layers share an AO plane at one interface and a BO₂ plane at the other, and the barriers are the mean of the two. Those planes leave no charge even where the cations' valences differ, so any electron gas is left out.", "definitions": "The barrier for electrons is the second layer's conduction edge less the first's, and that for holes is the first's valence edge less the second's. Of the four methods, the last is the result, and the only one that the check against measurements speaks of. The substrate only sets the lattice in the plane. Strain is positive under tension, against a lattice that in an alloy is interpolated linearly between calculated ones.", "barriers_from_the_first_layer_into_the_second_eV": {"r²SCAN": {"electrons": -0.405, "holes": -0.073}, "HSE06": {"electrons": -0.428, "holes": -0.065}, "dielectric-dependent hybrid": {"electrons": -0.434, "holes": -0.075}, "that hybrid with spin–orbit coupling": {"electrons": -0.453, "holes": -0.082}}, "calculated_alignment": "between straddling and staggered, as one barrier is under 0.1 eV", "layers": [{"material": "NaNbO₃", "is_an_ordered_model_of_an_alloy": false, "strains_along_the_cell_vectors_in_the_plane_percent": [0.0, 0.0], "principal_strains_in_the_plane_percent": [0.0, 0.0], "strain_along_the_growth_percent": 0.15, "mean_bonds_A": {"Nb–O": 1.984}, "mean_B_O_B_angles_degrees": {"in the plane": 156.2, "across the plane": 157.5}, "electronic_permittivity_r2scan": 5.57, "share_of_exact_exchange": 0.18, "orbitals_of_the_edges_r2scan": {"valence": {"O 2p": 0.995}, "conduction": {"O 2p": 0.02, "Nb 4d": 0.98}}, "gap_eV": {"r²SCAN": 2.491, "HSE06": 3.401, "dielectric-dependent hybrid": 3.551, "that hybrid with spin–orbit coupling": 3.531}, "structure_before_relaxing_A": {"symbols": ["O", "O", "O", "O", "O", "O", "O", "O", "O", "O", "O", "O", "Nb", "Nb", "Nb", "Nb", "Na", "Na", "Na", "Na"], "cell": [[5.492, 0.0, 0.0], [0.0, 5.492, 0.0], [0.0, 0.0, 7.767]], "positions": [[1.2357, 1.5103, -0.194172], [3.9817, 1.2357, 0.194172], [1.5103, 4.2563, -0.194172], [4.2563, 3.9817, 0.194172], [0.274605, 0.0, 1.94175], [2.471395, 2.746, 1.94175], [1.2357, 1.5103, 4.077672], [3.9817, 1.2357, 3.689328], [1.5103, 4.2563, 4.077672], [4.2563, 3.9817, 3.689328], [-0.274605, 0.0, 5.82525], [3.020605, 2.746, 5.82525], [0.0, 0.0, 0.0], [2.746, 2.746, 0.0], [0.0, 0.0, 3.8835], [2.746, 2.746, 3.8835], [2.746, 0.0, 1.94175], [0.0, 2.746, 1.94175], [2.746, 0.0, 5.82525], [0.0, 2.746, 5.82525]]}, "structure_after_relaxing_A": {"symbols": ["O", "O", "O", "O", "O", "O", "O", "O", "O", "O", "O", "O", "Nb", "Nb", "Nb", "Nb", "Na", "Na", "Na", "Na"], "cell": [[5.492, 0.0, 0.0], [0.0, 5.492, 0.0], [0.0, 0.0, 7.778423]], "positions": [[1.157296, 1.586219, 7.504039], [3.903296, 1.159781, 0.274384], [1.588704, 4.332219, 7.504039], [4.334704, 3.905781, 0.274384], [0.378825, 0.0788, 1.944606], [2.367175, 2.8248, 1.944606], [1.157296, 1.586219, 4.163596], [3.903296, 1.159781, 3.614827], [1.588704, 4.332219, 4.163596], [4.334704, 3.905781, 3.614827], [5.113175, -0.0788, 5.833817], [3.124825, 2.6672, 5.833817], [0.0, 0.0, 0.0], [2.746, 2.746, 0.0], [0.0, 0.0, 3.889212], [2.746, 2.746, 3.889212], [2.76363, -0.13795, 1.944606], [-0.01763, 2.60805, 1.944606], [2.72837, 0.13795, 5.833817], [0.01763, 2.88395, 5.833817]]}}, {"material": "KNbO₃", "is_an_ordered_model_of_an_alloy": false, "strains_along_the_cell_vectors_in_the_plane_percent": [-2.83, -2.83], "principal_strains_in_the_plane_percent": [-2.83, -2.83], "strain_along_the_growth_percent": 1.16, "mean_bonds_A": {"Nb–O": 1.968}, "mean_B_O_B_angles_degrees": {"in the plane": 180.0, "across the plane": 180.0}, "electronic_permittivity_r2scan": 5.61, "share_of_exact_exchange": 0.178, "orbitals_of_the_edges_r2scan": {"valence": {"O 2p": 0.999}, "conduction": {"Nb 4d": 1.0}}, "gap_eV": {"r²SCAN": 2.013, "HSE06": 2.908, "dielectric-dependent hybrid": 3.041, "that hybrid with spin–orbit coupling": 2.996}, "structure_before_relaxing_A": {"symbols": ["O", "O", "O", "O", "O", "O", "O", "O", "O", "O", "O", "O", "Nb", "Nb", "Nb", "Nb", "K", "K", "K", "K"], "cell": [[5.492, 0.0, 0.0], [0.0, 5.492, 0.0], [0.0, 0.0, 8.130897]], "positions": [[1.2357, 1.5103, -0.203301], [3.9817, 1.2357, 0.203301], [1.5103, 4.2563, -0.203301], [4.2563, 3.9817, 0.203301], [0.274561, 0.0, 2.032724], [2.471439, 2.746, 2.032724], [1.2357, 1.5103, 4.26875], [3.9817, 1.2357, 3.862147], [1.5103, 4.2563, 4.26875], [4.2563, 3.9817, 3.862147], [-0.274561, 0.0, 6.098173], [3.020561, 2.746, 6.098173], [0.0, 0.0, 0.0], [2.746, 2.746, 0.0], [0.0, 0.0, 4.065448], [2.746, 2.746, 4.065448], [2.746, 0.0, 2.032724], [0.0, 2.746, 2.032724], [2.746, 0.0, 6.098173], [0.0, 2.746, 6.098173]]}, "structure_after_relaxing_A": {"symbols": ["O", "O", "O", "O", "O", "O", "O", "O", "O", "O", "O", "O", "Nb", "Nb", "Nb", "Nb", "K", "K", "K", "K"], "cell": [[5.492, 0.0, 0.0], [0.0, 5.492, 0.0], [0.0, 0.0, 8.084776]], "positions": [[1.372438, 1.373563, 8.08488], [4.118438, 1.372437, -0.000104], [1.373562, 4.119563, 8.08488], [4.119562, 4.118437, -0.000104], [-0.000127, 0.0, 2.021194], [2.746127, 2.746, 2.021194], [1.372438, 1.373563, 4.042284], [4.118438, 1.372437, 4.042492], [1.373562, 4.119563, 4.042284], [4.119562, 4.118437, 4.042492], [5.492127, -0.0, 6.063582], [2.745873, 2.746, 6.063582], [0.0, 0.0, 0.0], [2.746, 2.746, 0.0], [0.0, 0.0, 4.042388], [2.746, 2.746, 4.042388], [2.746003, 6e-06, 2.021194], [-3e-06, 2.746006, 2.021194], [2.745997, -6e-06, 6.063582], [3e-06, 2.745994, 6.063582]]}}], "superlattice": {"thicknesses_A": {"KNbO₃": 22.2, "NaNbO₃": 25.3}, "atoms_held": [1, 3, 6, 8, 11, 14, 17, 20, 23, 26, 29, 31, 34, 36, 39, 42, 45, 48, 51, 53, 56, 59, 63, 66, 70, 73, 76, 79, 82, 85, 89, 92, 95, 98, 102, 105, 108, 111, 115, 118], "structure_before_relaxing_A": {"symbols": ["O", "O", "O", "O", "O", "O", "O", "O", "O", "O", "O", "O", "O", "O", "O", "O", "O", "O", "O", "O", "O", "O", "O", "O", "O", "O", "O", "O", "O", "O", "O", "O", "O", "Nb", "Nb", "Nb", "Nb", "Nb", "Nb", "Nb", "Nb", "Nb", "Nb", "Nb", "K", "K", "K", "K", "K", "K", "K", "K", "K", "K", "K", "O", "O", "O", "O", "O", "O", "O", "O", "O", "O", "O", "O", "O", "O", "O", "O", "O", "O", "O", "O", "O", "O", "O", "O", "O", "O", "O", "O", "O", "O", "O", "O", "O", "O", "O", "O", "O", "O", "O", "Nb", "Nb", "Nb", "Nb", "Nb", "Nb", "Nb", "Nb", "Nb", "Nb", "Nb", "Nb", "Nb", "Na", "Na", "Na", "Na", "Na", "Na", "Na", "Na", "Na", "Na", "Na", "Na", "Na"], "cell": [[5.492, 0.0, 0.0], [0.0, 5.492, 0.0], [0.0, 0.0, 47.513009]], "positions": [[1.372438, 1.373563, 0.000104], [1.372438, 1.373563, 8.08488], [1.372438, 1.373563, 16.169656], [4.118438, 1.372437, 8.084672], [4.118438, 1.372437, 16.169448], [1.373562, 4.119563, 0.000104], [1.373562, 4.119563, 8.08488], [1.373562, 4.119563, 16.169656], [4.119562, 4.118437, 8.084672], [4.119562, 4.118437, 16.169448], [5.491873, -0.0, 2.021194], [5.491873, -0.0, 10.10597], [5.491873, -0.0, 18.190746], [2.746127, 2.746, 2.021194], [2.746127, 2.746, 10.10597], [2.746127, 2.746, 18.190746], [1.372438, 1.373563, 4.042284], [1.372438, 1.373563, 12.12706], [1.372438, 1.373563, 20.211836], [4.118438, 1.372437, 4.042492], [4.118438, 1.372437, 12.127268], [4.118438, 1.372437, 20.212044], [1.373562, 4.119563, 4.042284], [1.373562, 4.119563, 12.12706], [1.373562, 4.119563, 20.211836], [4.119562, 4.118437, 4.042492], [4.119562, 4.118437, 12.127268], [4.119562, 4.118437, 20.212044], [0.000127, -0.0, 6.063582], [0.000127, -0.0, 14.148358], [2.745873, 2.746, 6.063582], [2.745873, 2.746, 14.148358], [2.745873, 2.746, 22.233134], [0.0, -0.0, -0.0], [0.0, -0.0, 8.084776], [0.0, -0.0, 16.169552], [2.746, 2.746, 8.084776], [2.746, 2.746, 16.169552], [0.0, -0.0, 4.042388], [0.0, -0.0, 12.127164], [0.0, -0.0, 20.21194], [2.746, 2.746, 4.042388], [2.746, 2.746, 12.127164], [2.746, 2.746, 20.21194], [2.746003, 6e-06, 2.021194], [2.746003, 6e-06, 10.10597], [2.746003, 6e-06, 18.190746], [5.491997, 2.746006, 2.021194], [5.491997, 2.746006, 10.10597], [5.491997, 2.746006, 18.190746], [2.745997, 5.491994, 6.063582], [2.745997, 5.491994, 14.148358], [3e-06, 2.745994, 6.063582], [3e-06, 2.745994, 14.148358], [3e-06, 2.745994, 22.233134], [1.157296, 1.586219, 23.903356], [1.157296, 1.586219, 31.681779], [1.157296, 1.586219, 39.460202], [3.903296, 1.159781, 24.452124], [3.903296, 1.159781, 32.230547], [3.903296, 1.159781, 40.00897], [3.903296, 1.159781, 0.274384], [1.588704, 4.332219, 23.903356], [1.588704, 4.332219, 31.681779], [1.588704, 4.332219, 39.460202], [4.334704, 3.905781, 24.452124], [4.334704, 3.905781, 32.230547], [4.334704, 3.905781, 40.00897], [4.334704, 3.905781, 0.274384], [0.378825, 0.0788, 26.122346], [0.378825, 0.0788, 33.900769], [0.378825, 0.0788, 41.679192], [2.367175, 2.8248, 26.122346], [2.367175, 2.8248, 33.900769], [2.367175, 2.8248, 41.679192], [1.157296, 1.586219, 28.341336], [1.157296, 1.586219, 36.119759], [1.157296, 1.586219, 43.898182], [3.903296, 1.159781, 27.792567], [3.903296, 1.159781, 35.57099], [3.903296, 1.159781, 43.349413], [1.588704, 4.332219, 28.341336], [1.588704, 4.332219, 36.119759], [1.588704, 4.332219, 43.898182], [4.334704, 3.905781, 27.792567], [4.334704, 3.905781, 35.57099], [4.334704, 3.905781, 43.349413], [5.113175, 5.4132, 22.233134], [5.113175, 5.4132, 30.011557], [5.113175, 5.4132, 37.78998], [5.113175, 5.4132, 45.568403], [3.124825, 2.6672, 30.011557], [3.124825, 2.6672, 37.78998], [3.124825, 2.6672, 45.568403], [-0.0, -0.0, 24.17774], [-0.0, -0.0, 31.956163], [-0.0, -0.0, 39.734586], [2.746, 2.746, 24.17774], [2.746, 2.746, 31.956163], [2.746, 2.746, 39.734586], [2.746, 2.746, -0.0], [-0.0, -0.0, 28.066952], [-0.0, -0.0, 35.845375], [-0.0, -0.0, 43.623798], [2.746, 2.746, 28.066952], [2.746, 2.746, 35.845375], [2.746, 2.746, 43.623798], [2.76363, 5.35405, 26.122346], [2.76363, 5.35405, 33.900769], [2.76363, 5.35405, 41.679192], [5.47437, 2.60805, 26.122346], [5.47437, 2.60805, 33.900769], [5.47437, 2.60805, 41.679192], [2.72837, 0.13795, 22.233134], [2.72837, 0.13795, 30.011557], [2.72837, 0.13795, 37.78998], [2.72837, 0.13795, 45.568403], [0.01763, 2.88395, 30.011557], [0.01763, 2.88395, 37.78998], [0.01763, 2.88395, 45.568403]]}, "structure_after_relaxing_A": {"symbols": ["O", "O", "O", "O", "O", "O", "O", "O", "O", "O", "O", "O", "O", "O", "O", "O", "O", "O", "O", "O", "O", "O", "O", "O", "O", "O", "O", "O", "O", "O", "O", "O", "O", "Nb", "Nb", "Nb", "Nb", "Nb", "Nb", "Nb", "Nb", "Nb", "Nb", "Nb", "K", "K", "K", "K", "K", "K", "K", "K", "K", "K", "K", "O", "O", "O", "O", "O", "O", "O", "O", "O", "O", "O", "O", "O", "O", "O", "O", "O", "O", "O", "O", "O", "O", "O", "O", "O", "O", "O", "O", "O", "O", "O", "O", "O", "O", "O", "O", "O", "O", "O", "Nb", "Nb", "Nb", "Nb", "Nb", "Nb", "Nb", "Nb", "Nb", "Nb", "Nb", "Nb", "Nb", "Na", "Na", "Na", "Na", "Na", "Na", "Na", "Na", "Na", "Na", "Na", "Na", "Na"], "cell": [[5.492, 0.0, 0.0], [0.0, 5.492, 0.0], [0.0, 0.0, 47.513009]], "positions": [[1.194763, 1.532333, -0.128061], [1.372438, 1.373563, 8.08488], [1.373205, 1.367493, 16.157412], [4.118438, 1.372437, 8.084672], [4.12475, 1.387013, 16.180058], [1.549864, 4.278117, -0.127231], [1.373562, 4.119563, 8.08488], [1.347827, 4.10352, 16.150275], [4.119562, 4.118437, 8.084672], [4.089816, 4.144748, 16.166005], [5.544342, -0.001523, 2.034647], [5.491873, 0.0, 10.10597], [5.515608, -0.01572, 18.182736], [2.692926, 2.743932, 2.034654], [2.746127, 2.746, 10.10597], [2.712054, 2.763207, 18.180645], [1.390076, 1.353433, 4.077634], [1.372438, 1.373563, 12.12706], [1.2791, 1.458223, 20.20993], [4.139296, 1.390722, 4.037395], [4.118438, 1.372437, 12.127268], [3.984295, 1.232545, 20.157869], [1.356959, 4.100361, 4.077543], [1.373562, 4.119563, 12.12706], [1.499709, 4.238554, 20.326391], [4.099563, 4.135901, 4.037099], [4.119562, 4.118437, 12.127268], [4.254675, 3.97743, 20.150484], [-0.009281, -0.001954, 6.070622], [0.000127, 0.0, 14.148358], [2.755025, 2.744107, 6.070555], [2.745873, 2.746, 14.148358], [2.846069, 2.667179, 22.191843], [-0.026409, 0.065284, 0.010822], [0.0, 0.0, 8.084776], [0.009966, -0.005762, 16.157021], [2.746, 2.746, 8.084776], [2.752607, 2.743323, 16.168217], [0.001198, -0.009582, 4.051651], [0.0, 0.0, 12.127164], [-0.017819, 0.049727, 20.189568], [2.742152, 2.736329, 4.052238], [2.746, 2.746, 12.127164], [2.752383, 2.796677, 20.207743], [2.738116, -0.007448, 2.06643], [2.746003, 6e-06, 10.10597], [2.738791, 0.007671, 18.171099], [5.49895, 2.738723, 2.066501], [5.491997, 2.746006, 10.10597], [5.489767, 2.745214, 18.16041], [2.745748, 5.488752, 6.072229], [2.745997, 5.491994, 14.148358], [-0.000277, 2.742897, 6.07218], [3e-06, 2.745994, 14.148358], [0.013602, 2.772707, 22.170993], [1.158266, 1.627411, 24.146746], [1.157296, 1.586219, 31.681779], [1.144715, 1.57869, 39.458049], [3.932599, 1.202555, 24.363772], [3.903296, 1.159781, 32.230547], [3.872162, 1.114249, 40.002228], [3.910982, 1.156104, 0.093007], [1.663438, 4.4107, 23.941429], [1.588704, 4.332219, 31.681779], [1.605479, 4.327672, 39.457286], [4.356109, 3.938703, 24.365786], [4.334704, 3.905781, 32.230547], [4.369212, 3.858537, 39.998691], [4.325254, 3.902549, 0.093636], [0.332527, -0.00582, 26.138473], [0.378825, 0.0788, 33.900769], [0.358477, 0.087089, 41.671403], [2.459032, 2.893284, 26.135913], [2.367175, 2.8248, 33.900769], [2.388641, 2.835122, 41.671247], [1.149164, 1.591943, 28.307506], [1.157296, 1.586219, 36.119759], [1.093616, 1.667539, 43.84262], [3.876875, 1.110013, 27.789605], [3.903296, 1.159781, 35.57099], [3.871794, 1.158161, 43.387829], [1.635479, 4.342987, 28.370154], [1.588704, 4.332219, 36.119759], [1.653087, 4.413514, 43.843686], [4.406863, 3.84102, 27.863475], [4.334704, 3.905781, 35.57099], [4.368488, 3.902758, 43.386338], [5.325452, 5.526054, 22.19705], [5.119268, 5.41455, 30.01724], [5.113175, 5.4132, 37.78998], [5.232993, 5.444871, 45.566888], [3.130236, 2.630879, 30.021556], [3.124825, 2.6672, 37.78998], [3.005398, 2.699207, 45.566925], [0.063751, -0.078001, 24.174777], [0.0, 0.0, 31.956163], [-0.027504, 0.105807, 39.725914], [2.741705, 2.676322, 24.198096], [2.746, 2.746, 31.956163], [2.77021, 2.853219, 39.725619], [2.771912, 2.811197, 0.011804], [-0.032207, 0.118288, 28.074336], [0.0, 0.0, 35.845375], [0.036136, -0.110564, 43.609247], [2.785178, 2.878156, 28.091792], [2.746, 2.746, 35.845375], [2.704137, 2.637098, 43.611119], [2.745425, 5.401374, 26.07159], [2.76363, 5.35405, 33.900769], [2.749948, 5.351173, 41.702885], [5.520686, 2.667796, 26.115167], [5.47437, 2.60805, 33.900769], [5.480491, 2.602831, 41.704746], [2.802134, 0.053598, 22.146345], [2.716984, 0.195228, 30.022215], [2.72837, 0.13795, 37.78998], [2.77709, 0.062695, 45.609071], [0.036219, 2.932802, 30.005024], [0.01763, 2.88395, 37.78998], [-0.035224, 2.807319, 45.606803]]}}, "run_times": ["r²SCAN relaxation of a strained layer in the DFT code, 4 runs (20 atoms): 21 to 47 s each on 16 vCPUs (AMD EPYC, Intel Xeon).", "r²SCAN bands and permittivity of a strained layer in the DFT code, 2 runs (20 atoms): 45 to 62 s each on 16 vCPUs (AMD EPYC).", "r²SCAN, HSE06, dielectric-dependent hybrid and spin–orbit levels of a strained layer in the DFT code, 2 runs (20 atoms): 102 to 107 s each on 16 vCPUs (AMD EPYC).", "r²SCAN relaxation of the superlattice (120 atoms): 263 s on 16 vCPUs (Intel Xeon)."]}